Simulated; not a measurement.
{"material": "amorphous Ge₃₇Se₄₉Te₁₄", "nominal_atomic_percent": {"Ge": 37.0, "Se": 49.0, "Te": 14.0}, "how_its_cells_were_made": "A learned potential (a NEP) cooled 6 melts of about 100 atoms (starting temperature 1200 K) at 0.7 K/ps, under 0.3 GPa, and another, PET-MAD, annealed them. VASP, in r²SCAN+rVV10 without spin, then relaxed each glass's atoms and volume at 0 K. The melts were cooled under a load, which was chosen to bring six trial glasses near their measured densities. So fast a quench leaves more disorder than a real glass has, and the composition may really crystallise or unmix.", "cell": "Number 6 of 6. One cell's values scatter about the glass's.", "atoms_in_the_cell": {"Ge": 37, "Se": 49, "Te": 14}, "structure": {"method": "A learned potential's quench, last relaxed in r²SCAN+rVV10 by our DFT code.", "cubic_cell_side_angstrom": 14.581, "positions_angstrom": {"Ge": [[3.4, 12.0, 1.48], [12.39, 10.49, 3.69], [1.22, 3.62, 12.27], [12.56, 2.86, 1.42], [5.96, 4.45, 8.24], [13.57, 1.71, 10.09], [3.39, 12.65, 12.79], [12.24, 11.39, 6.82], [1.46, 2.32, 3.28], [6.99, 11.68, 6.29], [10.08, 3.78, 10.12], [11.57, 0.28, 9.46], [7.84, 11.97, 0.1], [0.86, 8.31, 12.0], [6.32, 0.61, 6.62], [2.51, 9.45, 14.15], [5.63, 12.93, 0.74], [5.86, 3.1, 4.21], [8.94, 3.36, 0.87], [14.05, 8.83, 9.02], [11.28, 3.09, 7.43], [5.37, 12.28, 8.08], [4.15, 4.48, 11.43], [10.33, 0.01, 0.75], [7.29, 9.43, 8.96], [7.5, 6.02, 10.34], [11.3, 6.28, 1.33], [4.02, 4.62, 5.13], [7.28, 5.11, 3.58], [5.98, 7.98, 5.36], [0.68, 4.91, 0.98], [14.11, 8.24, 5.48], [2.05, 11.32, 9.51], [10.61, 12.57, 12.44], [4.19, 0.03, 3.55], [11.63, 9.63, 0.42], [13.92, 1.67, 6.32]], "Se": [[7.96, 13.75, 5.66], [4.3, 10.4, 12.84], [9.56, 12.53, 1.66], [1.82, 12.94, 14.55], [12.53, 3.88, 9.82], [14.23, 10.85, 5.19], [0.55, 10.36, 13.15], [2.17, 7.17, 13.62], [10.76, 11.69, 4.82], [7.77, 9.6, 14.53], [9.56, 1.43, 9.99], [9.39, 3.95, 3.12], [2.63, 13.31, 10.67], [3.01, 9.68, 1.83], [1.66, 4.39, 4.38], [11.86, 14.25, 13.54], [3.28, 3.35, 13.4], [14.26, 11.18, 9.53], [0.34, 2.28, 1.09], [11.57, 0.98, 2.55], [13.6, 7.43, 10.89], [7.15, 2.82, 6.41], [0.23, 1.43, 12.09], [6.31, 14.1, 2.69], [2.69, 12.8, 3.55], [11.38, 10.34, 12.75], [1.55, 8.09, 8.11], [5.52, 2.97, 10.28], [8.08, 6.95, 4.92], [6.69, 6.31, 1.59], [8.68, 10.33, 7.27], [4.04, 6.98, 4.42], [12.94, 3.76, 5.8], [8.95, 4.69, 11.96], [3.49, 1.81, 2.16], [14.14, 4.93, 13.31], [11.08, 12.61, 10.09], [6.01, 11.14, 10.03], [4.07, 0.63, 5.81], [8.36, 1.17, 0.16], [12.83, 7.66, 14.54], [2.0, 4.8, 10.38], [3.6, 4.39, 7.44], [8.28, 12.93, 12.55], [13.06, 11.2, 1.56], [0.44, 0.55, 4.51], [5.12, 14.17, 13.33], [13.16, 4.93, 2.53], [5.78, 14.52, 8.8]], "Te": [[9.66, 5.17, 7.97], [0.91, 1.69, 8.36], [11.98, 14.49, 6.87], [11.12, 3.86, 14.01], [2.99, 11.72, 7.16], [2.87, 8.86, 10.2], [8.71, 8.41, 10.79], [5.49, 7.86, 7.9], [12.16, 8.35, 7.35], [6.65, 4.28, 0.12], [5.43, 6.68, 11.92], [5.97, 10.39, 4.29], [11.82, 7.94, 3.9], [9.42, 9.04, 1.79]]}}, "density": {"method": "The volume that VASP's r²SCAN+rVV10 gave after the learned potential's quench.", "known_error": "It was about 4% under the measured density in 32 chalcogenide glasses and films.", "g_per_cm3": 4.47}, "thermal_conductivity": {"method": "Calculated by the harmonic theory of Allen and Feldman, in r²SCAN+rVV10 without spin, by our plane-wave PAW DFT code. That relaxed the cell's atoms again at its volume, to 0.003 eV/Å, and found its force constants by perturbation theory, at 300 eV and Γ. They were interpolated to 4×4×4 wavevectors, with the long-ranged forces of the Born charges. A mode's diffusivity sums its couplings to the others by the heat flux, and we gave that sum's delta function a Gaussian's standard deviation of 0.38 meV, which is four spacings of the lower half of the modes. The modes have Bose–Einstein statistics, and the structure is frozen at every temperature. Anharmonicity, the long free paths of sound waves, any electrons' heat and a film's interfaces are left out.", "known_error": "It usually reads low, and it failed its check on changes. For about 35 chalcogenide glasses and films at room temperature, it gave a median of about 0.75 of the measured value, and 0.6 to 1.15 for eight in ten. Most bulk selenides read about 0.7, as did Ge₂Sb₂Te₅, the best-measured film, while one laboratory's films and two Te-rich glasses mostly read high. It followed the changes among bulk Ge–Ga–Se glasses, but among like tellurides it did worse than assuming none. Other temperatures are unchecked, and many such glasses soften or crystallise below 600 K.", "at_300_k_w_per_m_k": 0.137, "along_x_y_and_z_at_300_k_w_per_m_k": [0.12, 0.144, 0.146], "by_temperature_w_per_m_k": {"100 K": 0.123, "150 K": 0.131, "200 K": 0.134, "250 K": 0.136, "300 K": 0.137, "400 K": 0.138, "500 K": 0.138, "600 K": 0.138}}, "dielectric_response": {"method": "Perturbation theory in r²SCAN+rVV10 by our DFT code, on one shifted k-point, with the ions' part from the harmonic modes at Γ. One soft mode can dominate that part in a cell.", "known_error": "These weren't checked against measurements, and defect levels in a quenched cell's gap can inflate them. In 99 chalcogenide cells the electronic constant was a median 6% above that of a method in VASP, and the static one 9%.", "electronic_dielectric_constant": 8.49, "static_dielectric_constant": 12.6, "mean_born_charges_e": {"Ge": 2.16, "Se": -1.45, "Te": -0.62}}, "run_times": ["r²SCAN+rVV10 relaxation, perturbation theory with a field and Allen–Feldman sums in our DFT code (100 atoms): 1,033 s on 16 vCPUs (AMD EPYC)."]}